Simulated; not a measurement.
{"formula": "Li2USn3Se6", "space_group": "C2/m", "property": "band gap", "method": {"name": "HSE06, without phonons or spin–orbit coupling", "program": "dft", "known_error": "We have no test on such magnets, and in our tests on four magnetic dioxides of actinides HSE06 missed the measured gap by 0.3 eV on average."}, "notes": ["Whether the gap is direct is judged in the zone of the magnetic cell, which is twice as large as the crystal's primitive cell and folds its bands.", "Spin–orbit coupling, which is left out, splits a partly filled f shell, and may change this gap markedly.", "The remaining notes are on the crystal's structure and ground state.", "A partly filled 5f shell has several states in r²SCAN, and a calculation can end in one that is up to 0.1 eV per atom above the lowest, with another gap and another ranking of the magnetic orders.", "The ground state's moments on uranium are the spins alone, without the orbital moments that spin–orbit coupling brings. The real moments on uranium, and their order, may be quite different, or they may vanish.", "r²SCAN puts the filled 5f levels of uranium too high and the empty ones too low, so the real gap may be much wider than r²SCAN's.", "r²SCAN+rVV10 can choose the wrong magnetic order, or give one to a crystal that really has none."], "caution": "The crystal's structure or ground state is in some doubt; see the notes after the results.", "structure": {"cell": {"a": 7.09, "b": 12.279, "c": 7.351, "beta": 108.08}, "sites": [["Li", "4g", 0, 0.3228, 0], ["U", "2a", 0, 0, 0], ["Sn", "2d", 0, 0.5, 0.5], ["Sn", "4h", 0, 0.1639, 0.5], ["Se", "4i", 0.2413, 0, 0.7504], ["Se", "8j", 0.2419, 0.1618, 0.2289]], "relaxed_in": "r²SCAN+rVV10", "starting_structure": "a calculated one from the Alexandria database"}, "values": {"band_gap_eV": 1.29, "gap_type": "indirect", "least_direct_gap_eV": 1.52, "band_gap_with_spin_orbit_eV": null}, "ground_state": {"method": "r²SCAN+rVV10", "program": "dft", "energy_above_hull_meV_per_atom": 54, "band_gap_eV": 0.47, "band_gap_with_spin_orbit_eV": 0.47, "magnetic_order": "antiferromagnetic"}, "notes_on_the_results": {"notes": ["HSE06 with spin–orbit coupling isn't set up here for magnets. The change that the coupling makes in r²SCAN+rVV10 would leave a gap of 1.28 eV, but what it does to this partly filled shell there needn't hold in HSE06.", "The remaining notes are on the crystal's structure and ground state.", "The ground state's band edges weren't searched for again with spin–orbit coupling, so its gap with that may be too wide."]}, "run_times": {"this_property": ["HSE06 single point with band energies, 2 runs (24 atoms, 12 k-points, bands at 7 k-points, spin-polarised): 21 to 26 min each on 32 vCPUs (Intel Xeon).", "PBEsol+U single point, 2 runs (24 atoms, 4 k-points, spin-polarised): 22 s to 8.6 min each on 4 vCPUs (Intel Xeon).", "PBEsol+U search for the lowest filling of the orbitals (24 atoms, 4 k-points, spin-polarised, light settings): 12 min on 4 vCPUs (Intel Xeon).", "Together these used 27 vCPU-hours."]}}